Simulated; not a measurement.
{"formula": "SbSBr", "space_group": "Pnma", "property": "formation and cohesive energy", "units": {"formation energy": "eV per atom", "cohesive energy": "eV per atom"}, "notes": ["The measured volume is a single paper's, mostly at room temperature, and other papers' can differ from it by 1 or 2%.", "These energies are for 0 K, without zero-point motion, and without spin–orbit coupling unless their method names it.", "The starting structure is a measured one from the Crystallography Open Database, with 12 atoms in the primitive cell.", "A method without structure_from relaxed the crystal itself. Its time sums all of its runs on this crystal, with any search of magnetic orders. A method with structure_from starts from that ground state, whose runs its time leaves out, and so does one with relaxed_again_from, which then relaxes the crystal by its own method. Runs on elements and free atoms, which many crystals share, are mostly left out too. Machines differ, so like runs' times can differ severalfold. K-points are counted before symmetry."], "caution": "Some of these results are doubtful; see the notes after them.", "calculated": {"the local density approximation": [{"method": "LDA", "program": "our DFT code", "notes": ["Its PAW files were made for PBE, and in tests two programs' LDA formation energies typically differed by 0.01 eV per atom, and by 0.02 in oxides."], "values": {"formation energy": -0.473}, "volume_above_measured_percent": -4.9, "vCPU_hours": 0.23, "longest_run": "Our DFT code, LDA relaxation (12 atoms, 36 k-points, 11 steps): 82 s on 4 vCPUs (Intel Xeon)"}], "GGAs": [{"method": "BLYP", "program": "our DFT code", "caution": "Some of these results are doubtful; see the notes after them.", "values": {"formation energy": -0.434}, "volume_above_measured_percent": 63.2, "vCPU_hours": 0.27, "longest_run": "Our DFT code, BLYP relaxation (12 atoms, 36 k-points, 14 steps): 92 s on 4 vCPUs (Intel Xeon)", "notes_on_the_results": {"notes": ["Its layers, chains or molecules are all but unbound in this functional, so its volume probably depends on where the relaxation stopped."]}}, {"method": "PBE", "program": "VASP 6.6.1", "values": {"formation energy": -0.446}, "volume_above_measured_percent": 19.4}, {"method": "PBE", "program": "our DFT code", "values": {"formation energy": -0.452}, "volume_above_measured_percent": 19.4, "vCPU_hours": 0.22, "longest_run": "Our DFT code, PBE single point with band energies (12 atoms, 36 k-points, bands at 67 k-points): 78 s on 4 vCPUs (Intel Xeon)"}, {"method": "PBEsol", "program": "our DFT code", "values": {"formation energy": -0.465}, "volume_above_measured_percent": 0.8, "vCPU_hours": 0.2, "longest_run": "Our DFT code, PBEsol single point with band energies (12 atoms, 36 k-points, bands at 33 k-points): 51 s on 4 vCPUs (Intel Xeon)"}, {"method": "PBEsol", "program": "VASP 6.6.1", "values": {"formation energy": -0.459}, "volume_above_measured_percent": 1.0}, {"method": "revPBE", "program": "our DFT code", "caution": "Some of these results are doubtful; see the notes after them.", "values": {"formation energy": -0.434}, "volume_above_measured_percent": 69.5, "vCPU_hours": 0.34, "longest_run": "Our DFT code, revPBE relaxation (12 atoms, 36 k-points, 14 steps): 2.1 min on 4 vCPUs (Intel Xeon)", "notes_on_the_results": {"notes": ["Its layers, chains or molecules are all but unbound in this functional, so its volume probably depends on where the relaxation stopped."]}}, {"method": "RPBE", "program": "our DFT code", "caution": "Some of these results are doubtful; see the notes after them.", "values": {"formation energy": -0.439}, "volume_above_measured_percent": 60.1, "vCPU_hours": 0.29, "longest_run": "Our DFT code, RPBE relaxation (12 atoms, 36 k-points, 13 steps): 84 s on 4 vCPUs (Intel Xeon)", "notes_on_the_results": {"notes": ["Its layers, chains or molecules are all but unbound in this functional, so its volume probably depends on where the relaxation stopped."]}}], "GGAs with dispersion forces": [{"method": "BEEF-vdW", "program": "VASP 6.6.1", "values": {"formation energy": -0.47}, "volume_above_measured_percent": 17.8}, {"method": "optB86b-vdW", "program": "VASP 6.6.1", "values": {"formation energy": -0.486}, "volume_above_measured_percent": 2.4}, {"method": "optB88-vdW", "program": "VASP 6.6.1", "values": {"formation energy": -0.494}, "volume_above_measured_percent": 5.2}, {"method": "PBE+D3", "program": "our DFT code", "values": {"formation energy": -0.481}, "volume_above_measured_percent": 0.4, "vCPU_hours": 0.18, "longest_run": "Our DFT code, PBE+D3 single point (12 atoms, 36 k-points, spin-polarised): 44 s on 4 vCPUs (Intel Xeon)"}, {"method": "rev-vdW-DF2", "program": "VASP 6.6.1", "values": {"formation energy": -0.485}, "volume_above_measured_percent": 2.9}, {"method": "revPBE+D3", "program": "our DFT code", "values": {"formation energy": -0.498}, "volume_above_measured_percent": -3.0, "vCPU_hours": 0.26, "longest_run": "Our DFT code, revPBE+D3 single point with band energies (12 atoms, 36 k-points, bands at 66 k-points): 74 s on 4 vCPUs (Intel Xeon)"}, {"method": "rVV10", "program": "VASP 6.6.1", "values": {"formation energy": -0.48}, "volume_above_measured_percent": 6.1}, {"method": "vdW-DF-cx", "program": "VASP 6.6.1", "values": {"formation energy": -0.483}, "volume_above_measured_percent": 0.0}, {"method": "vdW-DF2", "program": "VASP 6.6.1", "values": {"formation energy": -0.488}, "volume_above_measured_percent": 18.6}, {"method": "vdW-DF3-opt2", "program": "VASP 6.6.1", "values": {"formation energy": -0.486}, "volume_above_measured_percent": 1.5}], "meta-GGAs": [{"method": "LAK", "program": "VASP 6.6.1", "values": {"formation energy": -0.484}, "volume_above_measured_percent": 12.2}, {"method": "MS2", "program": "VASP 6.6.1", "values": {"formation energy": -0.454}, "volume_above_measured_percent": 7.4}, {"method": "OFR2", "program": "VASP 6.6.1", "notes": ["In our tests this functional took one or more elements, which it isn't run on, to energies that seem too low by over 0.1 eV per atom. A compound could do the same."], "values": {"formation energy": -0.469}, "volume_above_measured_percent": 3.3}, {"method": "revTPSS", "program": "VASP 6.6.1", "notes": ["In our tests this functional took one or more elements, which it isn't run on, to energies that seem too low by over 0.1 eV per atom. A compound could do the same."], "values": {"formation energy": -0.485}, "volume_above_measured_percent": 6.6}, {"method": "r²SCAN", "program": "our DFT code", "values": {"formation energy": -0.508, "cohesive energy": 2.78}, "volume_above_measured_percent": 8.9, "vCPU_hours": 0.16, "longest_run": "Our DFT code, r²SCAN relaxation (12 atoms, 120 k-points, 2 steps): 13 s on 16 vCPUs (AMD EPYC)"}, {"method": "r²SCAN", "program": "VASP 6.6.1", "values": {"formation energy": -0.51, "cohesive energy": 2.77}, "volume_above_measured_percent": 9.0}, {"method": "r²SCAN", "program": "ABINIT 10.8.3", "values": {"formation energy": -0.51}, "volume_above_measured_percent": 9.0}, {"method": "r²SCAN+D3", "program": "our DFT code", "values": {"formation energy": -0.515}, "volume_above_measured_percent": 3.4, "vCPU_hours": 0.23, "longest_run": "Our DFT code, r²SCAN+D3 relaxation (12 atoms, 36 k-points, 10 steps): 77 s on 4 vCPUs (Intel Xeon)"}, {"method": "r²SCAN+D4", "program": "our DFT code", "values": {"formation energy": -0.513}, "volume_above_measured_percent": 4.5, "vCPU_hours": 0.27, "longest_run": "Our DFT code, r²SCAN+D4 relaxation (12 atoms, 36 k-points, 9 steps): 92 s on 4 vCPUs (Intel Xeon)"}, {"method": "r²SCAN+rVV10", "program": "our DFT code", "values": {"formation energy": -0.518, "cohesive energy": 2.97}, "volume_above_measured_percent": 3.0, "vCPU_hours": 0.16, "longest_run": "Our DFT code, r²SCAN+rVV10 single point (12 atoms, 36 k-points, spin-polarised): 12 s on 4 vCPUs (AMD EPYC)"}, {"method": "r²SCAN-L", "program": "VASP 6.6.1", "notes": ["In our tests this functional took one or more elements, which it isn't run on, to energies that seem too low by over 0.1 eV per atom. A compound could do the same."], "values": {"formation energy": -0.499}, "volume_above_measured_percent": 8.5}, {"method": "SCAN", "program": "VASP 6.6.1", "values": {"formation energy": -0.451}, "volume_above_measured_percent": 7.1}, {"method": "r²SCAN+rVV10, corrected for spin–orbit coupling", "program": "our DFT code", "structure_from": "r²SCAN+rVV10", "spin_orbit_shift_from": {"formation energy": "r²SCAN+rVV10+SOC in our DFT code"}, "values": {"formation energy": -0.507}, "vCPU_hours": 0.1, "longest_run": "Our DFT code, r²SCAN+rVV10+SOC single point with band energies (12 atoms, 20 k-points, bands at 15 k-points): 23 s on 16 vCPUs (Intel Xeon)"}, {"method": "r²SCAN, corrected for spin–orbit coupling", "program": "our DFT code", "structure_from": "r²SCAN", "spin_orbit_shift_from": {"formation energy": "r²SCAN+SOC in our DFT code"}, "values": {"formation energy": -0.498}, "vCPU_hours": 0.031, "longest_run": "Our DFT code, r²SCAN+SOC single point with band energies (12 atoms, 20 k-points, bands at 14 k-points): 7 s on 16 vCPUs (AMD EPYC)"}], "hybrid functionals": [{"method": "HSE06", "program": "our DFT code", "values": {"formation energy": -0.464}, "volume_above_measured_percent": 14.7, "vCPU_hours": 0.74, "longest_run": "Our DFT code, HSE06 relaxation (12 atoms, 20 k-points, 10 steps): 1.7 min on 16 vCPUs (AMD EPYC)"}, {"method": "HSE06", "program": "VASP 6.6.1", "values": {"formation energy": -0.457}, "volume_above_measured_percent": 11.8}, {"method": "HSE06+D3", "program": "our DFT code", "values": {"formation energy": -0.487}, "volume_above_measured_percent": -3.0, "vCPU_hours": 0.47, "longest_run": "Our DFT code, HSE06+D3 relaxation (12 atoms, 20 k-points, 8 steps): 44 s on 16 vCPUs (Intel Xeon)"}, {"method": "HSEsol", "program": "our DFT code", "values": {"formation energy": -0.481}, "volume_above_measured_percent": 2.2, "vCPU_hours": 1.6, "longest_run": "Our DFT code, HSEsol relaxation (12 atoms, 20 k-points, 9 steps): 3.9 min on 16 vCPUs (AMD EPYC)"}, {"method": "PBE0", "program": "our DFT code", "values": {"formation energy": -0.47}, "volume_above_measured_percent": 13.9, "vCPU_hours": 0.59, "longest_run": "Our DFT code, PBE0 relaxation (12 atoms, 20 k-points, 10 steps): 57 s on 16 vCPUs (AMD EPYC)"}, {"method": "r²SCAN0", "program": "our DFT code", "values": {"formation energy": -0.5}, "volume_above_measured_percent": 8.1, "vCPU_hours": 0.69, "longest_run": "Our DFT code, r²SCAN0 relaxation (12 atoms, 20 k-points, 7 steps): 62 s on 16 vCPUs (Intel Xeon)"}, {"method": "r²SCANh", "program": "our DFT code", "values": {"formation energy": -0.506}, "volume_above_measured_percent": 8.7, "vCPU_hours": 0.72, "longest_run": "Our DFT code, r²SCAN single point with band energies (12 atoms, 36 k-points, bands at 28 k-points): 59 s on 4 vCPUs (Intel Xeon)"}, {"method": "HSE06, corrected for spin–orbit coupling", "program": "our DFT code", "structure_from": "HSE06", "spin_orbit_shift_from": {"formation energy": "r²SCAN+SOC in our DFT code"}, "values": {"formation energy": -0.454}, "vCPU_hours": 0.45, "longest_run": "Our DFT code, HSE06+SOC single point with band energies (12 atoms, 12 k-points, bands at 1 k-point): 76 s on 16 vCPUs (AMD EPYC)"}]}, "without_a_value": [{"methods": ["B3LYP in our DFT code"], "why": "It ran, and gave no value of this that we count. Its report says: Elemental Sb couldn't be calculated in B3LYP, so there is no formation energy."}, {"methods": ["AM05 in VASP"], "why": "It ran, and gave no value of this that we count. Its report says: Elemental S couldn't be calculated in AM05, so there is no formation energy."}], "notes_on_the_results": {"notes_on_several_methods": [{"methods": ["BLYP", "PBE in our DFT code", "revPBE", "RPBE"], "note": "Its relaxation moved far from the starting structure, so its bonding may differ from the real crystal's."}]}}